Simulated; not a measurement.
{"formula": "CeCu2Si2", "space_group": "I4/mmm", "property": "the elastic constants, and the bulk, shear and Young's moduli", "method": {"name": "small strains, starting from the crystal as relaxed in revTPSS", "program": "VASP 6.6.1", "run_in": "revTPSS", "as_run": ["VASP strained the relaxed crystal, in revTPSS."], "in_general": "The cell is strained slightly along each independent direction, its atoms are relaxed, and the elastic constants are read from the stresses, in the ground state's own method and magnetic order. The moduli are Hill's means for a dense polycrystal at 0 K. They say how a perfect crystal gives at first, and nothing of when it yields or breaks. Our DFT code, VASP or ABINIT gives the forces and stresses, and our own scripts fit the constants to them. Outside our DFT code they also relax the atoms, and they correct VASP's stress for its cutoff."}, "notes": ["VASP strained the relaxed crystal, in revTPSS."], "values": {"bulk_modulus_in_GPa": 132, "shear_modulus_in_GPa": 84, "Young's_modulus_in_GPa": 207}, "structure": {"cell": {"a": 4.031, "c": 9.694}, "sites": [["Ce", "2a", 0, 0, 0], ["Cu", "4d", 0, 0.5, 0.25], ["Si", "4e", 0, 0, 0.3787]], "relaxed_in": "revTPSS", "starting_structure": "a measured one from the Crystallography Open Database"}, "notes_on_the_results": {"notes": ["Elastic constants in GPa (atoms relaxed under strains of about 2%, x along a and y in the plane of a and b): C₁₁ = 237, C₁₂ = 58.7, C₁₃ = 95.8, C₃₃ = 213, C₄₄ = 102, C₆₆ = 79.3.", "A polycrystal, by Hill's mean: bulk modulus 132 GPa, shear modulus 83.5 GPa, Young's modulus 207 GPa, Poisson's ratio 0.24."]}, "run_times": {"this_calculation": ["The learned potential PET-OMat, finite-difference Hessian to precondition DFT's relaxation, 4 runs (5 atoms): 8 to 9 s each on 4 vCPUs (AMD EPYC), summing to 33 s.", "VASP, revTPSS relaxation in a fixed cell for the elastic constants, 4 runs (5 atoms, 17×17×17 k-mesh): from 8.2 min (2 steps) to 27 min (4 steps) on 32 vCPUs (AMD EPYC), summing to 78 min.", "Together these used 41 vCPU-hours."]}}